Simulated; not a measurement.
{"material": "amorphous SiO₂/largely crystalline HfO₂ with an oxide layer of 75% Sc and 25% Gd", "family": "dipole layers between amorphous silica and largely crystalline hafnia", "design": {"dopant": "Sc", "codopant": "Gd", "share": 25}, "added_cations_1e14_per_cm2": {"Gd": 1.81, "Sc": 5.44}, "method": "Learned potentials made this structure. NEP89 quenched the two films, and PET-MAD relaxed them, and then, with every mass set to 25 u, melted the middle of the stack at 5000 K, held it at 3200 K for 4.5 ps, cooled it to 1400 K in 9 ps and then to 100 K, and relaxed it. r²SCAN in VASP at 420 eV (PAW, Γ point, dipole correction) then relaxed it for up to 12 steps, towards 0.12 eV/Å. Atoms tagged 0 stayed where the potentials put them, and those tagged 2 moved as one body. A threshold shift is the vacuum step of a blank, which is the same stack with a layer of HfO₂, less this stack's. The learned potential is poor for open 4f shells, so it melted Y in place of Gd, and only the DFT relaxation tells the two apart. There Gd is trivalent, with its 4f electrons held in the core, so their levels are left out of the gap. Our DFT code has no PAW file of Eu, Gd or Yb with 4f in the core, so VASP calculated these cells. The undoped ones are our DFT code's.", "check_against_measurements": "This method missed its check: for six elements, differences between mean shifts were 0.32 V off, where 0.25 was allowed and predicting no change gives 0.44. That supports a large change's direction, and not its size. The other quantities are unchecked. Measured with Gd alone, in other stacks: about −0.35 V from a cap of unknown dose, though +0.11 V without the gate's silicon overlayer (Caraveo-Frescas et al., Applied Physics Letters, 2012). Measured with Sc alone, in other stacks: −0.05 V for a whole film of its oxide, with fixed charge taken out (Adachi et al., ECS Transactions 11(4), 157, 2007).", "limits": "There is no silicon channel, gate metal or fixed charge, and the layer was put at the interface by hand. The potentials have no explicit long-range electrostatics. PET-MAD's energies favour large dipoles more than r²SCAN's do, so it probably exaggerates differences between layers. The slab's free faces can set its gap. The melt's height is fixed by an assumed volume for each oxide, which the added thickness mostly repeats.", "note": "This is one small glass. Its step scatters from glass to glass by 0.6 to 1.2 V, depending on the layer, so only the mean of many is a prediction. A state's shares are of its weight inside VASP's PAW spheres, and another division would give other shares.", "zero_of_the_shifts": "The blank only adds HfO₂ to HfO₂, which should shift nothing, yet its vacuum step lies 0.26 ± 0.05 V from that of the stack with no layer, for an unknown cause. So the zero of these shifts is unsure by about that much, and those from the blank were mostly more negative than the measured ones.", "threshold_shift_of_all_cells_V": {"mean": -0.302, "standard_error": 0.073, "cells": 128, "mean_from_the_stack_with_no_layer": -0.037}, "r2SCAN": {"vacuum_step_hafnia_less_silica_eV": -0.444, "slab_gap_eV": 3.29, "highest_filled_state_shares": {"O": 0.94, "Si": 0.0, "Hf": 0.06, "Sc": 0.0, "Gd": 0.0}, "lowest_empty_state_shares": {"O": 0.09, "Si": 0.01, "Hf": 0.06, "Sc": 0.83, "Gd": 0.01}, "threshold_shift_V": -1.174, "largest_force_left_eV_per_angstrom": 0.243, "dopants": {"Gd": {"effective_coordination_number": 5.0, "oxygen_bond_angstrom": 2.293, "share_of_its_oxygens_on_Si": 0.58, "share_of_its_oxygens_on_Hf": 0.75}, "Sc": {"effective_coordination_number": 4.91, "oxygen_bond_angstrom": 2.082, "share_of_its_oxygens_on_Si": 0.32, "share_of_its_oxygens_on_Hf": 0.75}}, "Si_O_Si_bridges": 42, "oxygens_on_one_Si": 12, "O_O_bonds": 0}, "structure_from_the_learned_potentials": {"cell_angstrom": [10.5, 10.5, 29.0], "elements": "O O O O Si O Si O O O O O Si O O Si Si Si O Si Si O O O Si O Si O O Si O O O Si O O O O O Si Si O O Si O O O O O Si Si O O O O O O Si Si O Si O O O Si Si O O Si O O Si O O Hf Hf O O O O O O O O O Hf Hf O Hf O Hf Hf Hf Hf O O Hf O Hf O O O O O O O O Hf Hf O Hf Hf Hf O O O Hf O O O O O O Hf O Hf O O O O O O Hf Hf O O O Hf O O O O Hf Hf Sc O O Sc Sc O O O Sc O Gd Sc O O Sc O Gd O O O", "tags": "10110000110111101011100100001110110111110001000101110100000011100101001011211212112221121211122221221211121222221122222121121111121221211112221211111111111111111111", "positions_angstrom": [[3.951, 7.923, 10.918], [8.443, 6.073, 7.966], [6.92, 6.715, 12.08], [5.267, 0.182, 11.817], [9.724, 2.888, 8.448], [2.887, 0.908, 8.152], [4.263, 3.494, 7.12], [10.034, 6.24, 5.956], [0.187, 7.354, 12.458], [3.315, 3.596, 12.834], [4.219, 4.968, 6.453], [9.802, 0.042, 11.5], [3.784, 1.731, 9.296], [4.901, 5.617, 10.471], [0.455, 3.523, 14.314], [7.697, 0.242, 5.977], [3.003, 2.111, 12.377], [8.454, 5.959, 6.333], [9.334, 2.369, 12.527], [0.655, 7.105, 10.91], [6.078, 4.497, 14.059], [3.634, 6.554, 8.315], [2.22, 6.694, 6.15], [7.391, 1.426, 11.369], [1.938, 1.7, 7.066], [7.77, 4.581, 5.743], [6.352, 8.117, 6.237], [4.83, 7.526, 6.092], [9.771, 6.464, 10.342], [6.19, 0.562, 10.603], [7.543, 5.003, 10.187], [3.028, 2.708, 6.364], [8.92, 8.818, 9.079], [8.898, 5.496, 9.401], [8.655, 2.882, 7.26], [9.293, 1.954, 9.704], [7.647, 4.97, 14.431], [2.269, 9.328, 12.377], [3.264, 1.749, 10.813], [9.062, 1.379, 11.179], [7.491, 9.409, 8.62], [9.236, 10.458, 5.534], [0.541, 7.594, 8.051], [3.426, 8.249, 12.453], [6.641, 9.567, 5.505], [3.904, 3.24, 8.712], [10.012, 4.357, 9.082], [6.819, 9.732, 10.02], [6.643, 8.289, 7.82], [3.639, 6.588, 9.997], [6.354, 5.464, 11.249], [4.622, 8.94, 13.471], [7.672, 0.173, 7.611], [0.78, 8.644, 10.29], [0.144, 10.117, 7.818], [0.609, 8.67, 5.65], [5.844, 3.1, 6.949], [0.024, 8.908, 8.899], [0.727, 7.261, 6.451], [7.322, 1.73, 5.425], [0.216, 2.145, 13.469], [3.757, 1.124, 13.522], [2.053, 6.295, 10.532], [1.306, 0.767, 5.893], [0.179, 10.134, 6.188], [4.957, 0.032, 13.374], [0.671, 2.4, 7.866], [6.306, 0.344, 14.266], [3.73, 6.478, 6.717], [7.495, 7.1, 5.691], [5.334, 1.219, 9.415], [7.357, 3.101, 6.331], [7.238, 5.252, 19.502], [2.652, 6.52, 16.035], [7.3, 7.179, 23.147], [3.724, 5.3, 17.594], [10.106, 5.57, 19.956], [8.448, 1.929, 23.575], [7.686, 7.156, 17.932], [8.774, 3.68, 21.762], [5.001, 1.892, 20.018], [3.097, 3.886, 16.133], [3.198, 5.425, 23.572], [0.8, 3.676, 21.569], [0.761, 8.928, 23.527], [0.742, 0.268, 19.454], [9.296, 4.177, 15.345], [8.449, 8.927, 23.575], [5.945, 3.65, 19.506], [6.049, 3.681, 21.562], [3.649, 9.855, 17.922], [7.811, 9.574, 15.43], [4.704, 7.51, 15.256], [7.3, 3.679, 23.148], [3.204, 8.932, 23.571], [6.008, 8.93, 23.516], [4.64, 8.931, 22.042], [8.525, 2.302, 15.107], [9.892, 8.929, 22.053], [3.203, 1.929, 23.571], [9.468, 8.871, 16.298], [3.52, 3.679, 21.754], [2.584, 0.533, 19.149], [5.056, 6.767, 17.342], [10.275, 6.992, 17.863], [3.524, 7.18, 21.762], [1.663, 8.989, 17.48], [4.639, 1.931, 22.041], [7.303, 0.178, 23.148], [0.759, 1.93, 23.53], [9.891, 1.93, 22.054], [2.053, 3.678, 23.152], [6.315, 0.373, 19.289], [1.138, 8.874, 14.811], [8.772, 7.182, 21.757], [6.003, 5.43, 23.519], [2.053, 7.179, 23.152], [6.05, 7.178, 21.56], [0.802, 7.182, 21.568], [4.76, 5.457, 19.748], [3.523, 0.182, 21.755], [10.126, 6.068, 15.133], [9.182, 3.895, 17.286], [2.058, 0.178, 23.153], [7.845, 0.052, 17.499], [0.894, 6.974, 19.518], [7.344, 2.164, 19.106], [9.978, 1.762, 19.82], [6.194, 4.252, 12.417], [0.756, 5.433, 23.52], [2.814, 0.918, 16.356], [8.446, 5.432, 23.571], [4.637, 5.428, 22.044], [6.109, 7.161, 19.223], [6.007, 1.932, 23.515], [10.33, 8.92, 19.787], [4.979, 5.474, 14.651], [1.134, 0.011, 16.033], [2.297, 5.915, 18.777], [8.776, 0.179, 21.762], [0.802, 0.178, 21.572], [6.051, 0.178, 21.562], [0.802, 7.461, 16.144], [9.887, 5.432, 22.047], [0.359, 9.455, 12.877], [7.225, 9.01, 19.579], [3.273, 6.967, 13.439], [7.317, 2.034, 13.65], [4.327, 2.305, 16.344], [5.841, 2.998, 14.661], [4.688, 8.914, 19.444], [1.395, 1.885, 12.422], [8.827, 5.55, 18.441], [5.149, 0.687, 17.667], [8.491, 7.067, 13.481], [8.781, 8.78, 18.277], [0.046, 0.736, 17.54], [4.168, 9.081, 16.15], [8.964, 1.897, 18.024], [5.008, 3.65, 17.725], [2.615, 4.969, 14.278], [8.787, 9.19, 13.757], [0.206, 0.791, 14.351], [6.755, 7.952, 15.113]]}, "structure_after_r2SCAN": {"cell_angstrom": [10.5, 10.5, 29.0], "elements": "O O O O Si O Si O O O O O Si O O Si Si Si O Si Si O O O Si O Si O O Si O O O Si O O O O O Si Si O O Si O O O O O Si Si O O O O O O Si Si O Si O O O Si Si O O Si O O Si O O Hf Hf O O O O O O O O O Hf Hf O Hf O Hf Hf Hf Hf O O Hf O Hf O O O O O O O O Hf Hf O Hf Hf Hf O O O Hf O O O O O O Hf O Hf O O O O O O Hf Hf O O O Hf O O O O Hf Hf Sc O O Sc Sc O O O Sc O Gd Sc O O Sc O Gd O O O", "tags": "10110000110111101011100100001110110111110001000101110100000011100101001011211212112221121211122221221211121222221122222121121111121221211112221211111111111111111111", "positions_angstrom": [[3.873, 8.022, 10.783], [8.443, 6.073, 7.966], [6.848, 6.782, 11.974], [5.117, 0.285, 11.695], [9.724, 2.888, 8.448], [2.887, 0.908, 8.152], [4.263, 3.494, 7.12], [10.034, 6.24, 5.956], [0.193, 7.401, 12.443], [3.224, 3.784, 12.713], [4.219, 4.968, 6.453], [9.738, 0.112, 11.362], [3.765, 1.737, 9.278], [4.85, 5.648, 10.462], [0.288, 3.72, 14.111], [7.697, 0.242, 5.977], [2.904, 2.29, 12.292], [8.454, 5.959, 6.333], [9.22, 2.512, 12.346], [0.627, 7.102, 10.905], [5.917, 4.695, 14.054], [3.634, 6.554, 8.315], [2.22, 6.694, 6.15], [7.288, 1.478, 11.296], [1.938, 1.7, 7.066], [7.77, 4.581, 5.743], [6.352, 8.117, 6.237], [4.83, 7.526, 6.092], [9.737, 6.455, 10.355], [6.128, 0.575, 10.538], [7.509, 4.987, 10.167], [3.028, 2.708, 6.364], [8.917, 8.804, 9.064], [8.878, 5.484, 9.403], [8.655, 2.882, 7.26], [9.175, 1.959, 9.62], [7.475, 5.192, 14.423], [2.24, 9.557, 12.233], [3.219, 1.84, 10.768], [8.954, 1.433, 11.102], [7.491, 9.409, 8.62], [9.236, 10.458, 5.534], [0.541, 7.594, 8.051], [3.357, 8.435, 12.305], [6.641, 9.567, 5.505], [3.904, 3.24, 8.712], [10.012, 4.357, 9.082], [6.813, 9.747, 10.018], [6.643, 8.289, 7.82], [3.599, 6.614, 9.978], [6.312, 5.496, 11.202], [4.546, 9.1, 13.336], [7.672, 0.173, 7.611], [0.765, 8.641, 10.287], [0.144, 10.117, 7.818], [0.609, 8.67, 5.65], [5.844, 3.1, 6.949], [0.024, 8.908, 8.899], [0.727, 7.261, 6.451], [7.322, 1.73, 5.425], [0.08, 2.326, 13.303], [3.669, 1.32, 13.436], [2.022, 6.29, 10.517], [1.306, 0.767, 5.893], [0.179, 10.134, 6.188], [4.832, 0.198, 13.263], [0.671, 2.4, 7.866], [6.199, 0.566, 14.086], [3.73, 6.478, 6.717], [7.495, 7.1, 5.691], [5.3, 1.196, 9.318], [7.357, 3.101, 6.331], [6.898, 5.607, 19.236], [2.511, 6.794, 15.814], [6.94, 7.548, 22.86], [3.429, 5.602, 17.393], [9.77, 5.96, 19.696], [8.087, 2.298, 23.288], [7.377, 7.518, 17.716], [8.414, 4.05, 21.475], [4.655, 2.262, 19.742], [2.753, 4.169, 15.969], [2.837, 5.794, 23.286], [0.44, 4.045, 21.282], [0.4, 9.298, 23.241], [0.427, 0.639, 19.222], [9.158, 4.381, 15.191], [8.089, 9.296, 23.288], [5.644, 3.988, 19.238], [5.688, 4.05, 21.276], [3.34, 10.15, 17.675], [7.656, 9.847, 15.199], [4.539, 7.747, 15.128], [6.94, 4.048, 22.862], [2.843, 9.302, 23.285], [5.647, 9.3, 23.23], [4.279, 9.3, 21.755], [8.392, 2.54, 14.89], [9.531, 9.299, 21.766], [2.842, 2.299, 23.284], [9.352, 9.222, 16.078], [3.159, 4.048, 21.467], [2.267, 0.834, 18.879], [4.803, 7.054, 17.148], [9.943, 7.328, 17.613], [3.163, 7.549, 21.475], [1.427, 9.185, 17.314], [4.279, 2.3, 21.755], [6.942, 0.547, 22.862], [0.398, 2.3, 23.243], [9.53, 2.299, 21.767], [1.692, 4.047, 22.865], [5.955, 0.734, 19.079], [0.979, 9.034, 14.648], [8.412, 7.551, 21.47], [5.642, 5.799, 23.232], [1.692, 7.548, 22.866], [5.689, 7.547, 21.274], [0.441, 7.551, 21.281], [4.408, 5.777, 19.476], [3.162, 0.551, 21.468], [10.04, 6.232, 14.985], [8.969, 4.17, 17.1], [1.697, 0.548, 22.867], [7.554, 0.344, 17.137], [0.564, 7.36, 19.251], [6.998, 2.473, 18.825], [9.626, 2.104, 19.553], [6.156, 4.316, 12.416], [0.395, 5.803, 23.234], [2.462, 1.132, 16.14], [8.085, 5.801, 23.285], [4.276, 5.798, 21.757], [5.809, 7.501, 18.988], [5.646, 2.301, 23.229], [10.002, 9.294, 19.53], [4.812, 5.707, 14.539], [0.796, 0.176, 15.862], [1.925, 6.296, 18.441], [8.415, 0.548, 21.476], [0.441, 0.547, 21.286], [5.69, 0.548, 21.275], [0.657, 7.661, 16.007], [9.526, 5.802, 21.761], [0.307, 9.566, 12.744], [6.886, 9.397, 19.312], [3.152, 7.162, 13.263], [7.118, 2.311, 13.461], [3.997, 2.57, 16.153], [5.66, 3.199, 14.638], [4.347, 9.243, 19.221], [1.296, 2.078, 12.293], [8.513, 5.881, 18.175], [4.812, 1.005, 17.431], [8.374, 7.261, 13.416], [8.48, 9.137, 18.035], [-0.262, 1.007, 17.319], [3.958, 9.353, 15.933], [8.633, 2.182, 17.738], [4.731, 3.978, 17.464], [2.326, 5.208, 14.067], [8.66, 9.387, 13.548], [0.028, 0.962, 14.157], [6.612, 8.21, 14.955]]}, "run_times": ["melt and quench of 2 cells with the learned potential PET-MAD, 64 runs (164 atoms): 2,049 to 6,253 s each on 4 vCPUs (AMD EPYC, Intel Xeon).", "r²SCAN relaxation in VASP, 128 runs (164 atoms): 1,185 to 4,456 s each on 16 vCPUs (AMD EPYC, Intel Xeon).", "HSE06 single point in VASP, 4 runs (164 atoms): 1,251 to 1,996 s each on 16 vCPUs (AMD EPYC, Intel Xeon)."]}